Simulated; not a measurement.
{"series": "A molecule breaks one of a surface atom's bonds (the etchant: HF; the proton's relay: none; the surface: Ge(110), with one H on each top Ge atom; the site: 1; the atom's end groups at first: F; the kind of bond: one to the solid; the earlier steps' gas: HF)", "what_changes": "the number of earlier steps on that atom, and where an atom has unlike bonds the one that breaks", "about": "These values are gathered from the members' own records, and the series may have further members that aren't given here. A pair of members is compared in the methods that have both. The methods disagree on it if two put it in opposite orders, each by more than any stated margin, and it's otherwise too close to tell if one is within that margin. Signs are counted likewise. A percentage is null where the mean size is within the margin. Agreement between methods doesn't show that they're right.", "quantities": [{"quantity": "the barrier from the lowest earlier minimum on the surface to the saddle, in eV", "methods_and_checks": [{"for": ["0, (*Ge)(*GeH)₂GeF, bond to *Ge (a back bond)", "0, (*Ge)(*GeH)₂GeF, bond to *GeH (a chain bond)", "1, (*Ge)(*GeH)GeF₂, bond to *Ge (a back bond)", "1, (*Ge)(*GeH)GeF₂, bond to *GeH (a chain bond)"], "about": "Plane-wave PAW DFT on slabs in VASP 6.6.1, with no zero-point terms. A learned potential proposed the structures, r²SCAN+rVV10 converged them, and any other method is a single point on those. Where 17 saddles from the same search were set against experiments, mostly for small molecules on silicon and metals, r²SCAN+rVV10's energy from the gas was off by 0.38 eV on average (70% of their mean size), and too low in 16. Against seven measured activation energies of eliminations from silanes, halodisilanes and germanes in the gas, r²SCAN+rVV10 with zero-point terms was off by 0.18 eV on average (8%), and missed our mark on the changes between like reactions (0.28 eV off, or about 100% of their mean size). On those molecules ωB97M-V (7%) and CCSD(T) (5%) met our marks. The highest step of one atom's removal didn't predict the measured activation energies of eight whole etches of Si and SiO₂, and missed our mark. Three of those, all by halogens or their atoms, had a stage for which no path to a stable product was found, and the other five were off by 0.8 eV on average (about 80%). These checks, and any counts of repeated searches, are from calculations in our DFT code, another code. The quickest 26 of 28 steps that were searched afresh in both codes had the same sort of outcome, though in one a search found only a part of the path. Their r²SCAN+rVV10 barriers and other energies differed by a mean 0.018 eV (under 2%), and by at most 0.05 eV but for two reaction energies (0.13 and 0.28 eV), whose searches probably found different products. The other 2 weren't compared. RPBE has no dispersion term, so can put a state that dispersion binds, as it does a large adsorbed molecule, far too high. The methods' agreement is therefore also counted without it. A value “on a cluster” is a hybrid's on the slab, corrected to the named method on a cluster that is cut from it, and so isn't independent of that hybrid's."}, {"for": ["2, (*Ge)GeF₃, bond to *Ge (a back bond)"], "about": "Plane-wave PAW DFT on slabs in VASP 6.6.1, with no zero-point terms. A learned potential proposed the structures, r²SCAN+rVV10 converged them, and any other method is a single point on those. Where 17 saddles from the same search were set against experiments, mostly for small molecules on silicon and metals, r²SCAN+rVV10's energy from the gas was off by 0.38 eV on average (70% of their mean size), and too low in 16. Against seven measured activation energies of eliminations from silanes, halodisilanes and germanes in the gas, r²SCAN+rVV10 with zero-point terms was off by 0.18 eV on average (8%), and missed our mark on the changes between like reactions (0.28 eV off, or about 100% of their mean size). On those molecules ωB97M-V (7%) and CCSD(T) (5%) met our marks. The highest step of one atom's removal didn't predict the measured activation energies of eight whole etches of Si and SiO₂, and missed our mark. Three of those, all by halogens or their atoms, had a stage for which no path to a stable product was found, and the other five were off by 0.8 eV on average (about 80%). These checks, and any counts of repeated searches, are from calculations in our DFT code, another code. The quickest 26 of 28 steps that were searched afresh in both codes had the same sort of outcome, though in one a search found only a part of the path. Their r²SCAN+rVV10 barriers and other energies differed by a mean 0.018 eV (under 2%), and by at most 0.05 eV but for two reaction energies (0.13 and 0.28 eV), whose searches probably found different products. The other 2 weren't compared. RPBE has no dispersion term, so can put a state that dispersion binds, as it does a large adsorbed molecule, far too high. The methods' agreement is therefore also counted without it."}], "members": [{"member": "0, (*Ge)(*GeH)₂GeF, bond to *Ge (a back bond)", "r²SCAN+rVV10": 1.77, "HSE06-D3(BJ)": 1.9, "rev-vdW-DF2": 1.63, "RPBE": 1.74, "ωB97M-V on a cluster": 1.95}, {"member": "0, (*Ge)(*GeH)₂GeF, bond to *GeH (a chain bond)", "r²SCAN+rVV10": 1.99, "HSE06-D3(BJ)": 2.22, "rev-vdW-DF2": 1.93, "RPBE": 2.19, "ωB97M-V on a cluster": 2.27}, {"member": "1, (*Ge)(*GeH)GeF₂, bond to *Ge (a back bond)", "note": "Its own record lists a doubt. Earlier steps pressed their atoms into a tight place, and the value includes the relief of any strain there.", "r²SCAN+rVV10": 1.52, "HSE06-D3(BJ)": 1.66, "rev-vdW-DF2": 1.42, "RPBE": 1.45, "ωB97M-V on a cluster": 1.81}, {"member": "1, (*Ge)(*GeH)GeF₂, bond to *GeH (a chain bond)", "note": "Earlier steps pressed their atoms into a tight place, and the value includes the relief of any strain there.", "r²SCAN+rVV10": 1.52, "HSE06-D3(BJ)": 1.75, "rev-vdW-DF2": 1.48, "RPBE": 1.69, "ωB97M-V on a cluster": 1.85}, {"member": "2, (*Ge)GeF₃, bond to *Ge (a back bond)", "note": "No path was found. Earlier steps left its group in a pit, and the value includes the relief of any strain there."}], "agreement": {"margin": 0.03, "all methods but RPBE and ωB97M-V on a cluster": {"on_each_member's_sign": {"agree": 4, "disagree": 0}, "on_each_pair's_order": {"agree": 5, "disagree": 0, "too_close_to_tell": 1}}, "all methods": {"on_each_member's_sign": {"agree": 4, "disagree": 0}, "on_each_pair's_order": {"agree": 5, "disagree": 0, "too_close_to_tell": 1}}, "HSE06-D3(BJ) against r²SCAN+rVV10": {"on_each_member's_sign": {"agree": 4, "disagree": 0}, "on_each_pair's_order": {"agree": 5, "disagree": 0, "too_close_to_tell": 1}, "mean_difference": 0.182, "mean_absolute_difference_as_percent_of_the_mean_size": 10.7, "mean_absolute_difference_in_changes_between_members_as_percent_of_their_mean_size": 23.5}, "rev-vdW-DF2 against r²SCAN+rVV10": {"on_each_member's_sign": {"agree": 4, "disagree": 0}, "on_each_pair's_order": {"agree": 5, "disagree": 0, "too_close_to_tell": 1}, "mean_difference": -0.085, "mean_absolute_difference_as_percent_of_the_mean_size": 5.0, "mean_absolute_difference_in_changes_between_members_as_percent_of_their_mean_size": 20.5}, "RPBE against r²SCAN+rVV10": {"on_each_member's_sign": {"agree": 4, "disagree": 0}, "on_each_pair's_order": {"agree": 5, "disagree": 0, "too_close_to_tell": 1}, "mean_difference": 0.0675, "mean_absolute_difference_as_percent_of_the_mean_size": 6.9, "mean_absolute_difference_in_changes_between_members_as_percent_of_their_mean_size": 60.8}, "ωB97M-V on a cluster against r²SCAN+rVV10": {"on_each_member's_sign": {"agree": 4, "disagree": 0}, "on_each_pair's_order": {"agree": 5, "disagree": 0, "too_close_to_tell": 1}, "mean_difference": 0.27, "mean_absolute_difference_as_percent_of_the_mean_size": 15.9, "mean_absolute_difference_in_changes_between_members_as_percent_of_their_mean_size": 27.7}}}, {"quantity": "the largest rise on the whole way from the reactants to the products, any desorption included, in eV", "methods_and_checks": [{"for": ["0, (*Ge)(*GeH)₂GeF, bond to *Ge (a back bond)", "0, (*Ge)(*GeH)₂GeF, bond to *GeH (a chain bond)", "1, (*Ge)(*GeH)GeF₂, bond to *Ge (a back bond)", "1, (*Ge)(*GeH)GeF₂, bond to *GeH (a chain bond)"], "about": "Plane-wave PAW DFT on slabs in VASP 6.6.1, with no zero-point terms. A learned potential proposed the structures, r²SCAN+rVV10 converged them, and any other method is a single point on those. Where 17 saddles from the same search were set against experiments, mostly for small molecules on silicon and metals, r²SCAN+rVV10's energy from the gas was off by 0.38 eV on average (70% of their mean size), and too low in 16. Against seven measured activation energies of eliminations from silanes, halodisilanes and germanes in the gas, r²SCAN+rVV10 with zero-point terms was off by 0.18 eV on average (8%), and missed our mark on the changes between like reactions (0.28 eV off, or about 100% of their mean size). On those molecules ωB97M-V (7%) and CCSD(T) (5%) met our marks. The highest step of one atom's removal didn't predict the measured activation energies of eight whole etches of Si and SiO₂, and missed our mark. Three of those, all by halogens or their atoms, had a stage for which no path to a stable product was found, and the other five were off by 0.8 eV on average (about 80%). These checks, and any counts of repeated searches, are from calculations in our DFT code, another code. The quickest 26 of 28 steps that were searched afresh in both codes had the same sort of outcome, though in one a search found only a part of the path. Their r²SCAN+rVV10 barriers and other energies differed by a mean 0.018 eV (under 2%), and by at most 0.05 eV but for two reaction energies (0.13 and 0.28 eV), whose searches probably found different products. The other 2 weren't compared. RPBE has no dispersion term, so can put a state that dispersion binds, as it does a large adsorbed molecule, far too high. The methods' agreement is therefore also counted without it. A value “on a cluster” is a hybrid's on the slab, corrected to the named method on a cluster that is cut from it, and so isn't independent of that hybrid's."}, {"for": ["2, (*Ge)GeF₃, bond to *Ge (a back bond)"], "about": "Plane-wave PAW DFT on slabs in VASP 6.6.1, with no zero-point terms. A learned potential proposed the structures, r²SCAN+rVV10 converged them, and any other method is a single point on those. Where 17 saddles from the same search were set against experiments, mostly for small molecules on silicon and metals, r²SCAN+rVV10's energy from the gas was off by 0.38 eV on average (70% of their mean size), and too low in 16. Against seven measured activation energies of eliminations from silanes, halodisilanes and germanes in the gas, r²SCAN+rVV10 with zero-point terms was off by 0.18 eV on average (8%), and missed our mark on the changes between like reactions (0.28 eV off, or about 100% of their mean size). On those molecules ωB97M-V (7%) and CCSD(T) (5%) met our marks. The highest step of one atom's removal didn't predict the measured activation energies of eight whole etches of Si and SiO₂, and missed our mark. Three of those, all by halogens or their atoms, had a stage for which no path to a stable product was found, and the other five were off by 0.8 eV on average (about 80%). These checks, and any counts of repeated searches, are from calculations in our DFT code, another code. The quickest 26 of 28 steps that were searched afresh in both codes had the same sort of outcome, though in one a search found only a part of the path. Their r²SCAN+rVV10 barriers and other energies differed by a mean 0.018 eV (under 2%), and by at most 0.05 eV but for two reaction energies (0.13 and 0.28 eV), whose searches probably found different products. The other 2 weren't compared. RPBE has no dispersion term, so can put a state that dispersion binds, as it does a large adsorbed molecule, far too high. The methods' agreement is therefore also counted without it."}], "members": [{"member": "0, (*Ge)(*GeH)₂GeF, bond to *Ge (a back bond)", "r²SCAN+rVV10": 1.77, "HSE06-D3(BJ)": 1.9, "rev-vdW-DF2": 1.63, "RPBE": 1.74, "ωB97M-V on a cluster": 1.95}, {"member": "0, (*Ge)(*GeH)₂GeF, bond to *GeH (a chain bond)", "r²SCAN+rVV10": 1.99, "HSE06-D3(BJ)": 2.22, "rev-vdW-DF2": 1.93, "RPBE": 2.19, "ωB97M-V on a cluster": 2.27}, {"member": "1, (*Ge)(*GeH)GeF₂, bond to *Ge (a back bond)", "note": "Its own record lists a doubt. Earlier steps pressed their atoms into a tight place, and the value includes the relief of any strain there.", "r²SCAN+rVV10": 1.52, "HSE06-D3(BJ)": 1.66, "rev-vdW-DF2": 1.42, "RPBE": 1.45, "ωB97M-V on a cluster": 1.81}, {"member": "1, (*Ge)(*GeH)GeF₂, bond to *GeH (a chain bond)", "note": "Earlier steps pressed their atoms into a tight place, and the value includes the relief of any strain there.", "r²SCAN+rVV10": 1.52, "HSE06-D3(BJ)": 1.75, "rev-vdW-DF2": 1.48, "RPBE": 1.69, "ωB97M-V on a cluster": 1.85}, {"member": "2, (*Ge)GeF₃, bond to *Ge (a back bond)", "note": "No path was found. Earlier steps left its group in a pit, and the value includes the relief of any strain there."}], "agreement": {"margin": 0.03, "all methods but RPBE and ωB97M-V on a cluster": {"on_each_member's_sign": {"agree": 4, "disagree": 0}, "on_each_pair's_order": {"agree": 5, "disagree": 0, "too_close_to_tell": 1}}, "all methods": {"on_each_member's_sign": {"agree": 4, "disagree": 0}, "on_each_pair's_order": {"agree": 5, "disagree": 0, "too_close_to_tell": 1}}, "HSE06-D3(BJ) against r²SCAN+rVV10": {"on_each_member's_sign": {"agree": 4, "disagree": 0}, "on_each_pair's_order": {"agree": 5, "disagree": 0, "too_close_to_tell": 1}, "mean_difference": 0.182, "mean_absolute_difference_as_percent_of_the_mean_size": 10.7, "mean_absolute_difference_in_changes_between_members_as_percent_of_their_mean_size": 23.5}, "rev-vdW-DF2 against r²SCAN+rVV10": {"on_each_member's_sign": {"agree": 4, "disagree": 0}, "on_each_pair's_order": {"agree": 5, "disagree": 0, "too_close_to_tell": 1}, "mean_difference": -0.085, "mean_absolute_difference_as_percent_of_the_mean_size": 5.0, "mean_absolute_difference_in_changes_between_members_as_percent_of_their_mean_size": 20.5}, "RPBE against r²SCAN+rVV10": {"on_each_member's_sign": {"agree": 4, "disagree": 0}, "on_each_pair's_order": {"agree": 5, "disagree": 0, "too_close_to_tell": 1}, "mean_difference": 0.0675, "mean_absolute_difference_as_percent_of_the_mean_size": 6.9, "mean_absolute_difference_in_changes_between_members_as_percent_of_their_mean_size": 60.8}, "ωB97M-V on a cluster against r²SCAN+rVV10": {"on_each_member's_sign": {"agree": 4, "disagree": 0}, "on_each_pair's_order": {"agree": 5, "disagree": 0, "too_close_to_tell": 1}, "mean_difference": 0.27, "mean_absolute_difference_as_percent_of_the_mean_size": 15.9, "mean_absolute_difference_in_changes_between_members_as_percent_of_their_mean_size": 27.7}}}, {"quantity": "the saddle's energy from the gas, in eV", "methods_and_checks": [{"for": ["0, (*Ge)(*GeH)₂GeF, bond to *Ge (a back bond)", "0, (*Ge)(*GeH)₂GeF, bond to *GeH (a chain bond)", "1, (*Ge)(*GeH)GeF₂, bond to *Ge (a back bond)", "1, (*Ge)(*GeH)GeF₂, bond to *GeH (a chain bond)"], "about": "Plane-wave PAW DFT on slabs in VASP 6.6.1, with no zero-point terms. A learned potential proposed the structures, r²SCAN+rVV10 converged them, and any other method is a single point on those. Where 17 saddles from the same search were set against experiments, mostly for small molecules on silicon and metals, r²SCAN+rVV10's energy from the gas was off by 0.38 eV on average (70% of their mean size), and too low in 16. Against seven measured activation energies of eliminations from silanes, halodisilanes and germanes in the gas, r²SCAN+rVV10 with zero-point terms was off by 0.18 eV on average (8%), and missed our mark on the changes between like reactions (0.28 eV off, or about 100% of their mean size). On those molecules ωB97M-V (7%) and CCSD(T) (5%) met our marks. The highest step of one atom's removal didn't predict the measured activation energies of eight whole etches of Si and SiO₂, and missed our mark. Three of those, all by halogens or their atoms, had a stage for which no path to a stable product was found, and the other five were off by 0.8 eV on average (about 80%). These checks, and any counts of repeated searches, are from calculations in our DFT code, another code. The quickest 26 of 28 steps that were searched afresh in both codes had the same sort of outcome, though in one a search found only a part of the path. Their r²SCAN+rVV10 barriers and other energies differed by a mean 0.018 eV (under 2%), and by at most 0.05 eV but for two reaction energies (0.13 and 0.28 eV), whose searches probably found different products. The other 2 weren't compared. RPBE has no dispersion term, so can put a state that dispersion binds, as it does a large adsorbed molecule, far too high. The methods' agreement is therefore also counted without it. A value “on a cluster” is a hybrid's on the slab, corrected to the named method on a cluster that is cut from it, and so isn't independent of that hybrid's."}, {"for": ["2, (*Ge)GeF₃, bond to *Ge (a back bond)"], "about": "Plane-wave PAW DFT on slabs in VASP 6.6.1, with no zero-point terms. A learned potential proposed the structures, r²SCAN+rVV10 converged them, and any other method is a single point on those. Where 17 saddles from the same search were set against experiments, mostly for small molecules on silicon and metals, r²SCAN+rVV10's energy from the gas was off by 0.38 eV on average (70% of their mean size), and too low in 16. Against seven measured activation energies of eliminations from silanes, halodisilanes and germanes in the gas, r²SCAN+rVV10 with zero-point terms was off by 0.18 eV on average (8%), and missed our mark on the changes between like reactions (0.28 eV off, or about 100% of their mean size). On those molecules ωB97M-V (7%) and CCSD(T) (5%) met our marks. The highest step of one atom's removal didn't predict the measured activation energies of eight whole etches of Si and SiO₂, and missed our mark. Three of those, all by halogens or their atoms, had a stage for which no path to a stable product was found, and the other five were off by 0.8 eV on average (about 80%). These checks, and any counts of repeated searches, are from calculations in our DFT code, another code. The quickest 26 of 28 steps that were searched afresh in both codes had the same sort of outcome, though in one a search found only a part of the path. Their r²SCAN+rVV10 barriers and other energies differed by a mean 0.018 eV (under 2%), and by at most 0.05 eV but for two reaction energies (0.13 and 0.28 eV), whose searches probably found different products. The other 2 weren't compared. RPBE has no dispersion term, so can put a state that dispersion binds, as it does a large adsorbed molecule, far too high. The methods' agreement is therefore also counted without it."}], "members": [{"member": "0, (*Ge)(*GeH)₂GeF, bond to *Ge (a back bond)", "r²SCAN+rVV10": 1.33, "HSE06-D3(BJ)": 1.5, "rev-vdW-DF2": 1.24, "RPBE": 1.56, "ωB97M-V on a cluster": 1.57}, {"member": "0, (*Ge)(*GeH)₂GeF, bond to *GeH (a chain bond)", "r²SCAN+rVV10": 1.54, "HSE06-D3(BJ)": 1.81, "rev-vdW-DF2": 1.51, "RPBE": 1.97, "ωB97M-V on a cluster": 1.86}, {"member": "1, (*Ge)(*GeH)GeF₂, bond to *Ge (a back bond)", "note": "Its own record lists a doubt. Earlier steps pressed their atoms into a tight place, and the value includes the relief of any strain there.", "r²SCAN+rVV10": 1.11, "HSE06-D3(BJ)": 1.31, "rev-vdW-DF2": 1.05, "RPBE": 1.28, "ωB97M-V on a cluster": 1.48}, {"member": "1, (*Ge)(*GeH)GeF₂, bond to *GeH (a chain bond)", "note": "Earlier steps pressed their atoms into a tight place, and the value includes the relief of any strain there.", "r²SCAN+rVV10": 1.14, "HSE06-D3(BJ)": 1.43, "rev-vdW-DF2": 1.14, "RPBE": 1.53, "ωB97M-V on a cluster": 1.57}, {"member": "2, (*Ge)GeF₃, bond to *Ge (a back bond)", "note": "No path was found. Earlier steps left its group in a pit, and the value includes the relief of any strain there."}], "agreement": {"margin": 0.03, "all methods but RPBE and ωB97M-V on a cluster": {"on_each_member's_sign": {"agree": 4, "disagree": 0}, "on_each_pair's_order": {"agree": 5, "disagree": 0, "too_close_to_tell": 1}}, "all methods": {"on_each_member's_sign": {"agree": 4, "disagree": 0}, "on_each_pair's_order": {"agree": 4, "disagree": 0, "too_close_to_tell": 2}}, "HSE06-D3(BJ) against r²SCAN+rVV10": {"on_each_member's_sign": {"agree": 4, "disagree": 0}, "on_each_pair's_order": {"agree": 5, "disagree": 0, "too_close_to_tell": 1}, "mean_difference": 0.232, "mean_absolute_difference_as_percent_of_the_mean_size": 18.2, "mean_absolute_difference_in_changes_between_members_as_percent_of_their_mean_size": 29.1}, "rev-vdW-DF2 against r²SCAN+rVV10": {"on_each_member's_sign": {"agree": 4, "disagree": 0}, "on_each_pair's_order": {"agree": 5, "disagree": 0, "too_close_to_tell": 1}, "mean_difference": -0.045, "mean_absolute_difference_as_percent_of_the_mean_size": 3.5, "mean_absolute_difference_in_changes_between_members_as_percent_of_their_mean_size": 20.3}, "RPBE against r²SCAN+rVV10": {"on_each_member's_sign": {"agree": 4, "disagree": 0}, "on_each_pair's_order": {"agree": 4, "disagree": 0, "too_close_to_tell": 2}, "mean_difference": 0.305, "mean_absolute_difference_as_percent_of_the_mean_size": 23.8, "mean_absolute_difference_in_changes_between_members_as_percent_of_their_mean_size": 63.5}, "ωB97M-V on a cluster against r²SCAN+rVV10": {"on_each_member's_sign": {"agree": 4, "disagree": 0}, "on_each_pair's_order": {"agree": 4, "disagree": 0, "too_close_to_tell": 2}, "mean_difference": 0.34, "mean_absolute_difference_as_percent_of_the_mean_size": 26.6, "mean_absolute_difference_in_changes_between_members_as_percent_of_their_mean_size": 41.9}}}, {"quantity": "the adsorption energy, in eV", "methods_and_checks": [{"for": ["0, (*Ge)(*GeH)₂GeF, bond to *Ge (a back bond)", "0, (*Ge)(*GeH)₂GeF, bond to *GeH (a chain bond)", "1, (*Ge)(*GeH)GeF₂, bond to *Ge (a back bond)", "1, (*Ge)(*GeH)GeF₂, bond to *GeH (a chain bond)"], "about": "Plane-wave PAW DFT on slabs in VASP 6.6.1, with no zero-point terms. A learned potential proposed the structures, r²SCAN+rVV10 converged them, and any other method is a single point on those. Where 17 saddles from the same search were set against experiments, mostly for small molecules on silicon and metals, r²SCAN+rVV10's energy from the gas was off by 0.38 eV on average (70% of their mean size), and too low in 16. Against seven measured activation energies of eliminations from silanes, halodisilanes and germanes in the gas, r²SCAN+rVV10 with zero-point terms was off by 0.18 eV on average (8%), and missed our mark on the changes between like reactions (0.28 eV off, or about 100% of their mean size). On those molecules ωB97M-V (7%) and CCSD(T) (5%) met our marks. The highest step of one atom's removal didn't predict the measured activation energies of eight whole etches of Si and SiO₂, and missed our mark. Three of those, all by halogens or their atoms, had a stage for which no path to a stable product was found, and the other five were off by 0.8 eV on average (about 80%). These checks, and any counts of repeated searches, are from calculations in our DFT code, another code. The quickest 26 of 28 steps that were searched afresh in both codes had the same sort of outcome, though in one a search found only a part of the path. Their r²SCAN+rVV10 barriers and other energies differed by a mean 0.018 eV (under 2%), and by at most 0.05 eV but for two reaction energies (0.13 and 0.28 eV), whose searches probably found different products. The other 2 weren't compared. RPBE has no dispersion term, so can put a state that dispersion binds, as it does a large adsorbed molecule, far too high. The methods' agreement is therefore also counted without it. A value “on a cluster” is a hybrid's on the slab, corrected to the named method on a cluster that is cut from it, and so isn't independent of that hybrid's."}, {"for": ["2, (*Ge)GeF₃, bond to *Ge (a back bond)"], "about": "Plane-wave PAW DFT on slabs in VASP 6.6.1, with no zero-point terms. A learned potential proposed the structures, r²SCAN+rVV10 converged them, and any other method is a single point on those. Where 17 saddles from the same search were set against experiments, mostly for small molecules on silicon and metals, r²SCAN+rVV10's energy from the gas was off by 0.38 eV on average (70% of their mean size), and too low in 16. Against seven measured activation energies of eliminations from silanes, halodisilanes and germanes in the gas, r²SCAN+rVV10 with zero-point terms was off by 0.18 eV on average (8%), and missed our mark on the changes between like reactions (0.28 eV off, or about 100% of their mean size). On those molecules ωB97M-V (7%) and CCSD(T) (5%) met our marks. The highest step of one atom's removal didn't predict the measured activation energies of eight whole etches of Si and SiO₂, and missed our mark. Three of those, all by halogens or their atoms, had a stage for which no path to a stable product was found, and the other five were off by 0.8 eV on average (about 80%). These checks, and any counts of repeated searches, are from calculations in our DFT code, another code. The quickest 26 of 28 steps that were searched afresh in both codes had the same sort of outcome, though in one a search found only a part of the path. Their r²SCAN+rVV10 barriers and other energies differed by a mean 0.018 eV (under 2%), and by at most 0.05 eV but for two reaction energies (0.13 and 0.28 eV), whose searches probably found different products. The other 2 weren't compared. RPBE has no dispersion term, so can put a state that dispersion binds, as it does a large adsorbed molecule, far too high. The methods' agreement is therefore also counted without it."}], "members": [{"member": "0, (*Ge)(*GeH)₂GeF, bond to *Ge (a back bond)", "r²SCAN+rVV10": -0.43, "HSE06-D3(BJ)": -0.4, "rev-vdW-DF2": -0.39, "RPBE": -0.18, "ωB97M-V on a cluster": -0.38}, {"member": "0, (*Ge)(*GeH)₂GeF, bond to *GeH (a chain bond)", "r²SCAN+rVV10": -0.45, "HSE06-D3(BJ)": -0.41, "rev-vdW-DF2": -0.42, "RPBE": -0.22, "ωB97M-V on a cluster": -0.41}, {"member": "1, (*Ge)(*GeH)GeF₂, bond to *Ge (a back bond)", "note": "Its own record lists a doubt. Earlier steps pressed their atoms into a tight place, and the value includes the relief of any strain there.", "r²SCAN+rVV10": -0.41, "HSE06-D3(BJ)": -0.36, "rev-vdW-DF2": -0.37, "RPBE": -0.18, "ωB97M-V on a cluster": -0.34}, {"member": "1, (*Ge)(*GeH)GeF₂, bond to *GeH (a chain bond)", "note": "Earlier steps pressed their atoms into a tight place, and the value includes the relief of any strain there.", "r²SCAN+rVV10": -0.38, "HSE06-D3(BJ)": -0.33, "rev-vdW-DF2": -0.34, "RPBE": -0.16, "ωB97M-V on a cluster": -0.28}, {"member": "2, (*Ge)GeF₃, bond to *Ge (a back bond)", "note": "Earlier steps left its group in a pit, and the value includes the relief of any strain there.", "r²SCAN+rVV10": -0.36, "HSE06-D3(BJ)": -0.32, "rev-vdW-DF2": -0.32, "RPBE": -0.14}], "agreement": {"margin": 0.03, "all methods but RPBE and ωB97M-V on a cluster": {"on_each_member's_sign": {"agree": 5, "disagree": 0}, "on_each_pair's_order": {"agree": 6, "disagree": 0, "too_close_to_tell": 4}}, "all methods": {"on_each_member's_sign": {"agree": 5, "disagree": 0}, "on_each_pair's_order": {"agree": 5, "disagree": 0, "too_close_to_tell": 5}}, "HSE06-D3(BJ) against r²SCAN+rVV10": {"on_each_member's_sign": {"agree": 5, "disagree": 0}, "on_each_pair's_order": {"agree": 6, "disagree": 0, "too_close_to_tell": 4}, "mean_difference": 0.042, "mean_absolute_difference_as_percent_of_the_mean_size": 10.3, "mean_absolute_difference_in_changes_between_members_as_percent_of_their_mean_size": 21.7}, "rev-vdW-DF2 against r²SCAN+rVV10": {"on_each_member's_sign": {"agree": 5, "disagree": 0}, "on_each_pair's_order": {"agree": 6, "disagree": 0, "too_close_to_tell": 4}, "mean_difference": 0.038, "mean_absolute_difference_as_percent_of_the_mean_size": 9.4, "mean_absolute_difference_in_changes_between_members_as_percent_of_their_mean_size": 8.7}, "RPBE against r²SCAN+rVV10": {"on_each_member's_sign": {"agree": 5, "disagree": 0}, "on_each_pair's_order": {"agree": 5, "disagree": 0, "too_close_to_tell": 5}, "mean_difference": 0.23, "mean_absolute_difference_as_percent_of_the_mean_size": 56.7, "mean_absolute_difference_in_changes_between_members_as_percent_of_their_mean_size": 30.4}, "ωB97M-V on a cluster against r²SCAN+rVV10": {"on_each_member's_sign": {"agree": 4, "disagree": 0}, "on_each_pair's_order": {"agree": 3, "disagree": 0, "too_close_to_tell": 3}, "mean_difference": 0.065, "mean_absolute_difference_as_percent_of_the_mean_size": 15.6, "mean_absolute_difference_in_changes_between_members_as_percent_of_their_mean_size": 87.0}}}, {"quantity": "the reaction energy, in eV", "methods_and_checks": [{"for": ["0, (*Ge)(*GeH)₂GeF, bond to *Ge (a back bond)", "0, (*Ge)(*GeH)₂GeF, bond to *GeH (a chain bond)", "1, (*Ge)(*GeH)GeF₂, bond to *Ge (a back bond)", "1, (*Ge)(*GeH)GeF₂, bond to *GeH (a chain bond)"], "about": "Plane-wave PAW DFT on slabs in VASP 6.6.1, with no zero-point terms. A learned potential proposed the structures, r²SCAN+rVV10 converged them, and any other method is a single point on those. Where 17 saddles from the same search were set against experiments, mostly for small molecules on silicon and metals, r²SCAN+rVV10's energy from the gas was off by 0.38 eV on average (70% of their mean size), and too low in 16. Against seven measured activation energies of eliminations from silanes, halodisilanes and germanes in the gas, r²SCAN+rVV10 with zero-point terms was off by 0.18 eV on average (8%), and missed our mark on the changes between like reactions (0.28 eV off, or about 100% of their mean size). On those molecules ωB97M-V (7%) and CCSD(T) (5%) met our marks. The highest step of one atom's removal didn't predict the measured activation energies of eight whole etches of Si and SiO₂, and missed our mark. Three of those, all by halogens or their atoms, had a stage for which no path to a stable product was found, and the other five were off by 0.8 eV on average (about 80%). These checks, and any counts of repeated searches, are from calculations in our DFT code, another code. The quickest 26 of 28 steps that were searched afresh in both codes had the same sort of outcome, though in one a search found only a part of the path. Their r²SCAN+rVV10 barriers and other energies differed by a mean 0.018 eV (under 2%), and by at most 0.05 eV but for two reaction energies (0.13 and 0.28 eV), whose searches probably found different products. The other 2 weren't compared. RPBE has no dispersion term, so can put a state that dispersion binds, as it does a large adsorbed molecule, far too high. The methods' agreement is therefore also counted without it. A value “on a cluster” is a hybrid's on the slab, corrected to the named method on a cluster that is cut from it, and so isn't independent of that hybrid's."}, {"for": ["2, (*Ge)GeF₃, bond to *Ge (a back bond)"], "about": "Plane-wave PAW DFT on slabs in VASP 6.6.1, with no zero-point terms. A learned potential proposed the structures, r²SCAN+rVV10 converged them, and any other method is a single point on those. Where 17 saddles from the same search were set against experiments, mostly for small molecules on silicon and metals, r²SCAN+rVV10's energy from the gas was off by 0.38 eV on average (70% of their mean size), and too low in 16. Against seven measured activation energies of eliminations from silanes, halodisilanes and germanes in the gas, r²SCAN+rVV10 with zero-point terms was off by 0.18 eV on average (8%), and missed our mark on the changes between like reactions (0.28 eV off, or about 100% of their mean size). On those molecules ωB97M-V (7%) and CCSD(T) (5%) met our marks. The highest step of one atom's removal didn't predict the measured activation energies of eight whole etches of Si and SiO₂, and missed our mark. Three of those, all by halogens or their atoms, had a stage for which no path to a stable product was found, and the other five were off by 0.8 eV on average (about 80%). These checks, and any counts of repeated searches, are from calculations in our DFT code, another code. The quickest 26 of 28 steps that were searched afresh in both codes had the same sort of outcome, though in one a search found only a part of the path. Their r²SCAN+rVV10 barriers and other energies differed by a mean 0.018 eV (under 2%), and by at most 0.05 eV but for two reaction energies (0.13 and 0.28 eV), whose searches probably found different products. The other 2 weren't compared. RPBE has no dispersion term, so can put a state that dispersion binds, as it does a large adsorbed molecule, far too high. The methods' agreement is therefore also counted without it."}], "members": [{"member": "0, (*Ge)(*GeH)₂GeF, bond to *Ge (a back bond)", "r²SCAN+rVV10": -0.05, "HSE06-D3(BJ)": 0.13, "rev-vdW-DF2": -0.01, "RPBE": 0.15, "ωB97M-V on a cluster": -0.01}, {"member": "0, (*Ge)(*GeH)₂GeF, bond to *GeH (a chain bond)", "r²SCAN+rVV10": 0.36, "HSE06-D3(BJ)": 0.56, "rev-vdW-DF2": 0.47, "RPBE": 0.96, "ωB97M-V on a cluster": 0.4}, {"member": "1, (*Ge)(*GeH)GeF₂, bond to *Ge (a back bond)", "note": "Its own record lists a doubt. Earlier steps pressed their atoms into a tight place, and the value includes the relief of any strain there.", "r²SCAN+rVV10": -0.56, "HSE06-D3(BJ)": -0.44, "rev-vdW-DF2": -0.48, "RPBE": -0.59, "ωB97M-V on a cluster": -0.57}, {"member": "1, (*Ge)(*GeH)GeF₂, bond to *GeH (a chain bond)", "note": "Earlier steps pressed their atoms into a tight place, and the value includes the relief of any strain there.", "r²SCAN+rVV10": 0.01, "HSE06-D3(BJ)": 0.2, "rev-vdW-DF2": 0.15, "RPBE": 0.61, "ωB97M-V on a cluster": 0.05}, {"member": "2, (*Ge)GeF₃, bond to *Ge (a back bond)", "note": "Earlier steps left its group in a pit, and the value includes the relief of any strain there.", "r²SCAN+rVV10": -0.3, "HSE06-D3(BJ)": -0.28, "rev-vdW-DF2": -0.26, "RPBE": -1.2}], "agreement": {"margin": 0.03, "all methods but RPBE and ωB97M-V on a cluster": {"on_each_member's_sign": {"agree": 3, "disagree": 1, "too_close_to_tell": 1}, "on_each_pair's_order": {"agree": 10, "disagree": 0}}, "all methods": {"on_each_member's_sign": {"agree": 3, "disagree": 1, "too_close_to_tell": 1}, "on_each_pair's_order": {"agree": 9, "disagree": 1}}, "HSE06-D3(BJ) against r²SCAN+rVV10": {"on_each_member's_sign": {"agree": 3, "disagree": 1, "too_close_to_tell": 1}, "on_each_pair's_order": {"agree": 10, "disagree": 0}, "mean_difference": 0.142, "mean_absolute_difference_as_percent_of_the_mean_size": 55.5, "mean_absolute_difference_in_changes_between_members_as_percent_of_their_mean_size": 20.0}, "rev-vdW-DF2 against r²SCAN+rVV10": {"on_each_member's_sign": {"agree": 3, "disagree": 0, "too_close_to_tell": 2}, "on_each_pair's_order": {"agree": 10, "disagree": 0}, "mean_difference": 0.082, "mean_absolute_difference_as_percent_of_the_mean_size": 32.0, "mean_absolute_difference_in_changes_between_members_as_percent_of_their_mean_size": 12.6}, "RPBE against r²SCAN+rVV10": {"on_each_member's_sign": {"agree": 3, "disagree": 1, "too_close_to_tell": 1}, "on_each_pair's_order": {"agree": 9, "disagree": 1}, "mean_difference": 0.094, "mean_absolute_difference_as_percent_of_the_mean_size": 182.0, "mean_absolute_difference_in_changes_between_members_as_percent_of_their_mean_size": 168.8}, "ωB97M-V on a cluster against r²SCAN+rVV10": {"on_each_member's_sign": {"agree": 2, "disagree": 0, "too_close_to_tell": 2}, "on_each_pair's_order": {"agree": 6, "disagree": 0}, "mean_difference": 0.0275, "mean_absolute_difference_as_percent_of_the_mean_size": 13.3, "mean_absolute_difference_in_changes_between_members_as_percent_of_their_mean_size": 5.3}}}]}